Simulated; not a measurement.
{"formula": "Zr2ZnGa2", "space_group": "C2/m", "property": "orbital make-up of the electronic states", "method": {"name": "r²SCAN, with Löwdin's projections of the states", "program": "our DFT code", "known_error": "In our tests on 61 crystals, our DFT code and VASP agreed within 0.05 eV on a centre and 1 point on a share nine times in ten, but another choice of orbitals often changes a share by 10 to 60% of itself, and typically moves a centre by 0.1 eV, or by 0.3 for an early metal's d and 0.7 for a metal's p."}, "notes": ["Our DFT code projects the states on free atoms' orbitals, made orthogonal by Löwdin's method, and our own script averages over energy, so counts and shares are approximate.", "A shell's centre is the mean energy of the middle 80% of its filled states, over all its element's atoms, and its marks are the means around their 10% and 90% points. Its count includes its share of the bonds, so a formally empty shell has one too.", "In our tests against measurement (in arXiv:1505.05245 and arXiv:2007.11150), r²SCAN put the d states of Zn and Cd 1.6 to 3.2 eV too high.", "Energies are from the Fermi level, and states are counted down to −17 eV. A shell may have gaps between its marks, so its centre is a mean and needn't be a level. Weight in a distant band can pull a mark far out, and the centre too.", "Densities of states are of both spins, and are converged to about 5%, except beside narrow peaks and in dips. Those at the Fermi level are averaged over about 0.1 eV, so beside a steep edge they take in its tail.", "The rest of the states lies in shells that aren't named, such as most elements' outer s, or in no orbital, as between the atoms. Most metals' empty p shells aren't projected on, so their neighbours' counts and shares take in part of that weight."], "structure": {"cell": {"a": 10.218, "b": 4.014, "c": 9.817, "beta": 116.85}, "sites": [["Zr", "4i", 0.0051, 0, 0.1794], ["Zr", "4i", 0.1872, 0, 0.6035], ["Zn", "4i", 0.2868, 0, 0.1629], ["Ga", "4i", 0.3606, 0, 0.9359], ["Ga", "4i", 0.4675, 0, 0.6094]], "relaxed_in": "r²SCAN", "starting_structure": "a calculated one from the Alexandria database"}, "values": {"filled_shells": {"Zr 4d": {"electrons_per_atom": 3.1, "centre_eV": -1.68, "lower_mark_eV": -5.6, "upper_mark_eV": -0.3}, "Zn 3d": {"electrons_per_atom": 9.9, "centre_eV": -7.58, "lower_mark_eV": -7.9, "upper_mark_eV": -7.2}, "Ga 4s": {"electrons_per_atom": 1.2, "centre_eV": -6.86, "lower_mark_eV": -9.1, "upper_mark_eV": -3.0}, "Ga 4p": {"electrons_per_atom": 2.7, "centre_eV": -2.68, "lower_mark_eV": -6.7, "upper_mark_eV": -0.9}}, "states_at_the_fermi_level_per_eV_per_atom": 0.65, "mean_states_per_eV_per_atom_in_ranges_from_the_fermi_level": {"−1.5 to 0 eV": 0.73, "−0.3 to 0 eV": 0.53, "0 to 0.3 eV": 0.52, "0 to 1.5 eV": 0.38}, "shares_at_the_fermi_level_percent": {"Zr 4d": 80, "Ga 4p": 12, "Zn 3d": 1, "Ga 4s": 1, "the rest": 6}, "states_at_the_fermi_level_per_eV_per_atom_of_its_element": {"Zr 4d": 1.3, "Zn 3d": 0.03, "Ga 4s": 0.012, "Ga 4p": 0.2}}, "ground_state": {"method": "r²SCAN", "program": "our DFT code", "energy_above_hull_meV_per_atom": 21, "magnetic_order": "none"}, "notes_on_the_results": {"notes": ["Within 1.5 eV of the Fermi level the density of states, per eV and atom and averaged over about 0.1 eV, is highest (1.02) at −1.40 eV. It stays above half of that from −2.08 to −0.38 eV, which reaches beyond those 1.5 eV. Within 1.5 eV of the Fermi level it is lowest (0.22) at +1.10 eV."]}, "run_times": {"this_property": ["Our DFT code, r²SCAN single point with density of states (10 atoms, 10×10×10 k-mesh, 18×18×18 k-mesh for the density of states): 1.9 min on 16 vCPUs (AMD EPYC)."]}}